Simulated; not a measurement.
{"formula": "MnWO4", "space_group": "P2/c", "property": "the optical frequencies, with the atoms that move in each", "method": {"name": "lattice dynamics at Γ, starting from the crystal as relaxed in PBE", "program": "our DFT code", "run_in": "PBE", "as_run": ["Our DFT code calculated the vibrations at Γ by perturbation theory in PBE, for the relaxed crystal, in its magnetic order."], "in_general": "The harmonic frequencies at the zone centre of the primitive cell are calculated in the ground state's own method and magnetic order, for a metal or an insulator. They leave out the longitudinal shift, anharmonicity and the rest of the zone, so they can't show that a crystal is stable. Against 15 or more crystals' measurements, r²SCAN's and HSE06's highest frequency was typically 2 or 3% off, more if soft. Our DFT code gives the force constants, or VASP the forces on displaced atoms, from which our own scripts take them. The scripts impose the crystal's symmetry and the acoustic sum rule, and find the modes."}, "notes": ["Our DFT code calculated the vibrations at Γ by perturbation theory in PBE, for the relaxed crystal, in its magnetic order."], "values": {"lowest_optical_vibration_at_Γ_in_cm⁻¹": 83, "highest_vibration_at_Γ_without_the_longitudinal_shift_in_cm⁻¹": 789}, "structure": {"cell": {"a": 4.793, "b": 5.814, "c": 5.015, "beta": 91.09}, "sites": [["Mn", "2e", 0, 0.1771, 0.25], ["W", "2f", 0.5, 0.6773, 0.25], ["O", "4g", 0.2444, 0.1285, 0.6014], ["O", "4g", 0.2867, 0.3933, 0.0616]], "relaxed_in": "PBE", "starting_structure": "a measured one from the Crystallography Open Database"}, "notes_on_the_results": {"notes": ["Optical vibrations at Γ in cm⁻¹, each with the element that has the largest share of its kinetic energy: 83 (81% W), 120 (52% W), 146 (63% Mn), 152 (46% Mn), 161 (81% Mn), 171 (69% O), 175 (62% Mn), 180 (75% Mn), 194 (56% Mn), 239 (84% O), 254 (80% O), 261 (97% O), 265 (37% Mn), 270 (62% O), 291 (91% O), 304 (98% O), 321 (98% O), 324 (85% O), 341 (90% O), 383 (97% O), 403 (99% O), 417 (96% O), 440 (96% O), 472 (99% O), 508 (100% O), 511 (89% O), 608 (97% O), 614 (95% O), 645 (97% O), 700 (89% O), 718 (91% O), 782 (99% O), 789 (96% O). In a polar crystal these are the transverse frequencies.", "Each element's frequency in cm⁻¹, if one of its atoms moved in every primitive cell, all in step, with the other atoms held, as a root mean square over sites and directions: Mn 181, W 236 and O 472. The root mean square of all the frequencies at Γ, with the three acoustic ones as zero, is 404 cm⁻¹."]}, "run_times": {"this_calculation": ["Our DFT code, PBE DFPT Γ-point phonons with their ground state (48 atoms, 45 k-points, spin-polarised): 5.5 h on 16 vCPUs (AMD EPYC)."]}}